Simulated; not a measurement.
{"formula": "Sc4O", "space_group": "Cmce", "property": "orbital make-up of the electronic states", "method": {"name": "r²SCAN, with Löwdin's projections of the states", "program": "our DFT code", "known_error": "In our tests on 61 crystals, our DFT code and VASP agreed within 0.05 eV on a centre and 1 point on a share nine times in ten, but another choice of orbitals often changes a share by 10 to 60% of itself, and typically moves a centre by 0.1 eV, or by 0.3 for an early metal's d and 0.7 for a metal's p."}, "notes": ["Our DFT code projects the states on free atoms' orbitals, made orthogonal by Löwdin's method, and our own script averages over energy, so counts and shares are approximate.", "A shell's centre is the mean energy of the middle 80% of its filled states, over all its element's atoms, and its marks are the means around their 10% and 90% points. Its count includes its share of the bonds, so a formally empty shell has one too.", "What a shell has below the lowest energy that is counted, as in the 2s bands of N, O and F, is left out, so its count can be short.", "Energies are from the Fermi level, and states are counted down to −12 eV. A shell may have gaps between its marks, so its centre is a mean and needn't be a level. Weight in a distant band can pull a mark far out, and the centre too.", "Densities of states are of both spins, and are converged to about 5%, except beside narrow peaks and in dips. Those at the Fermi level are averaged over about 0.1 eV, so beside a steep edge they take in its tail.", "The rest of the states lies in shells that aren't named, such as most elements' outer s, or in no orbital, as between the atoms. Most metals' empty p shells aren't projected on, so their neighbours' counts and shares take in part of that weight.", "The d shell of Sc is wide enough to take in part of the neighbours' states, so its weight in the filled states and at the Fermi level can be too high.", "The remaining notes are on the crystal's structure and ground state.", "r²SCAN can give a metal moments that are too large, or that the real one lacks, and can choose the wrong order."], "caution": "The crystal's structure or ground state is in some doubt; see the notes after the results.", "values": {"filled_shells": {"Sc 3d": {"electrons_per_atom": 1.8, "centre_eV": -1.2, "lower_mark_eV": -4.8, "upper_mark_eV": -0.3}, "O 2p": {"electrons_per_atom": 5.0, "centre_eV": -6.57, "lower_mark_eV": -7.0, "upper_mark_eV": -5.7}}, "states_at_the_fermi_level_per_eV_per_atom": 0.79, "mean_states_per_eV_per_atom_in_ranges_from_the_fermi_level": {"−1.5 to 0 eV": 0.88, "−0.3 to 0 eV": 0.62, "0 to 0.3 eV": 0.98, "0 to 1.5 eV": 1.05}, "shares_at_the_fermi_level_percent": {"Sc 3d": 87, "O 2p": 1, "the rest": 12}, "states_at_the_fermi_level_per_eV_per_atom_of_its_element": {"Sc 3d": 0.86, "O 2p": 0.036}}, "structure": {"cell": {"a": 6.4, "b": 11.4, "c": 5.305}, "sites": [["Sc", "8e", 0.25, 0.0706, 0.25], ["Sc", "8f", 0, 0.1681, 0.7818], ["O", "4a", 0, 0, 0]], "relaxed_in": "r²SCAN", "starting_structure": "a calculated one from the Alexandria database"}, "ground_state": {"method": "r²SCAN", "program": "our DFT code", "energy_above_hull_meV_per_atom": 20, "magnetic_order": "ferromagnetic", "kind_of_order_is_decided_in_this_method": false}, "notes_on_the_results": {"notes": ["Within 1.5 eV of the Fermi level the density of states, per eV and atom and averaged over about 0.1 eV, is highest (1.35) at −0.95 eV. It stays above half of that from −1.48 to −0.48 eV. Within 1.5 eV of the Fermi level it is lowest (0.47) at −0.35 eV.", "The remaining notes are on the crystal's structure and ground state.", "The magnetic order is undecided, since the lowest states are too close to rank with confidence."]}, "run_times": {"this_property": ["Our DFT code, r²SCAN single point with density of states (10 atoms, 7×7×7 k-mesh, 1,872-point k-mesh for the density of states, spin-polarised): 44 s on 16 vCPUs (AMD EPYC)."]}}